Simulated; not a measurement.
{"formula": "CrFeCo2", "space_group": "P4/mmm", "property": "magnetic ordering temperature, exchange couplings and magnons", "method": {"name": "r²SCAN linear response, with a classical Monte Carlo", "program": "The DFT code and UppASD 6.0.2"}, "notes": ["The spins are turned slightly, with all the electrons free to relax, and the energy is mapped on E = −Σ J e·e over pairs of unit vectors, so a positive J favours parallel spins.", "In a ferrimagnet the Curie–Weiss temperature describes only the susceptibility far above the transition, and says little about the transition itself.", "The Curie–Weiss temperature is much rougher than an ordering temperature, and can have the wrong sign where couplings compete.", "A coupling's neighbours are the number of such pairs that an atom of its first site has, on average.", "The remaining notes are on the crystal's structure and ground state.", "r²SCAN puts the magnetic metals Cr, Fe and Co too low in energy beside many of their compounds, so one that has been made can seem unstable, most of all where that element is among its competing phases.", "r²SCAN can give a metal moments that are too large, or that the real one lacks, and can choose the wrong order."], "caution": "Some of these results are doubtful; see the notes after them.", "structure": {"cell": {"a": 3.569, "c": 3.584}, "sites": [["Cr", "1a", 0, 0, 0], ["Fe", "1c", 0.5, 0.5, 0], ["Co", "2e", 0, 0.5, 0.5]], "relaxed_in": "r²SCAN", "starting_structure": "a calculated one from the Alexandria database"}, "values": {"curie_temperature_K": 1850, "mean_field_temperature_K": 2280, "curie_weiss_temperature_K": -669, "model_keeps_the_order": true, "magnon_bandwidth_meV": 751, "spin_wave_stiffness_meV_Å2": 3390, "exchange_stiffness_pJ_per_m": 54, "mean_spins_with_what_they_induce_μB": {"Cr": 3.17, "Fe": 2.55, "Co": 1.22}, "chief_couplings": [{"pair": "Cr–Fe", "distance_Å": 2.52, "neighbours": 4, "spins": "opposed", "J_meV": -73.0}, {"pair": "Cr–Fe", "distance_Å": 4.38, "neighbours": 8, "spins": "opposed", "J_meV": -11.9}, {"pair": "Co–Co", "distance_Å": 2.52, "neighbours": 4, "spins": "parallel", "J_meV": 10.0}, {"pair": "Cr–Co", "distance_Å": 2.53, "neighbours": 8, "spins": "opposed", "J_meV": -12.7}, {"pair": "Cr–Co", "distance_Å": 4.37, "neighbours": 16, "spins": "opposed", "J_meV": -4.6}, {"pair": "Fe–Co", "distance_Å": 2.53, "neighbours": 8, "spins": "parallel", "J_meV": 30.6}, {"pair": "Cr–Cr", "distance_Å": 3.57, "neighbours": 2, "spins": "parallel", "J_meV": 8.5}, {"pair": "Cr–Cr", "distance_Å": 3.57, "neighbours": 4, "spins": "parallel", "J_meV": 0.0}, {"pair": "Cr–Cr", "distance_Å": 5.05, "neighbours": 8, "spins": "parallel", "J_meV": 15.1}, {"pair": "Cr–Cr", "distance_Å": 5.05, "neighbours": 4, "spins": "parallel", "J_meV": 9.3}, {"pair": "Fe–Fe", "distance_Å": 3.57, "neighbours": 2, "spins": "parallel", "J_meV": 41.7}, {"pair": "Fe–Fe", "distance_Å": 3.57, "neighbours": 4, "spins": "parallel", "J_meV": 20.7}]}, "ground_state": {"method": "r²SCAN", "program": "dft", "energy_above_hull_meV_per_atom": 203, "magnetic_order": "ferrimagnetic"}, "notes_on_the_results": {"notes": ["In this calculation it is a metal.", "All of one atom's couplings add up to: Cr +688, Fe +746, Co +274 meV. In such a sum each counts as positive where it favours this order. The model fades them out between 12 and 24 Å, and each sum is of the faded ones, though the chief couplings are given whole. In the model, parallel spins lie 275 meV per spin above this order, with the structure held.", "In the model this order is stable against every small turn, so no spiral, canting or other order lies lower.", "The magnons are from linear spin-wave theory without anisotropy. The higher magnons would be broadened by the electrons' spin flips.", "The response is on a k-mesh of 2,000 points, with a smearing of 0.1 eV.", "A metal's distant couplings converge slowly. In our test on 142 metals of up to 16 atoms, by the force theorem, a k-mesh 1.5 times as fine, with the couplings faded out by 36 Å, changed the mean-field temperature by a median 1%. It changed those stiffnesses and magnon speeds that we would give as values by a median 3%, and one in ten by over 14%, and it reversed the order's stability against small turns in 9 of the metals."]}, "run_times": {"this_property": ["r²SCAN single point (4 atoms, 320 k-points, spin-polarised, light settings): 6 s on 4 vCPUs (AMD EPYC).", "r²SCAN single point with exchange couplings (4 atoms, 2,000 k-points, spin-polarised): 8.8 min on 4 vCPUs (Intel Xeon).", "UppASD, classical Heisenberg Monte Carlo temperature scan with the model's ground state and spin waves (4 spins and 10,160 couplings per cell, supercells of some thousands of spins): 14 min on 4 vCPUs (AMD EPYC).", "Together these used 91 vCPU-minutes."]}}